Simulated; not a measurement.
{"formula": "Ba3CaGe2O6", "space_group": "P-3m1", "property": "refractive index and optical absorption", "method": {"name": "r²SCAN by independent particles, moved to HSE06's gap, without excitons, local fields, phonons or spin–orbit coupling", "program": "dft", "known_error": "In our tests on 54 crystals with direct gaps over 1.2 eV, it missed the refractive index measured below the gap by 3% on average, while Abbe numbers were about a quarter too high, and absorption near the edge was often only half the measured."}, "notes": ["The onsets share the error of HSE06's gap. In our tests on 31 oxides and halides of Zn, Cd, Ga, In, Ge, Sn or Sb, HSE06's gap was nearly always narrower than the measured one, by 0.55 eV on average.", "The remaining notes are on the crystal's structure and ground state.", "The gap in r²SCAN is typically 20 to 30% too narrow, by our tests."], "values": {"refractive_index_at_long_wavelengths": 2.03, "electronic_permittivity": 4.12, "refractive_index_at_589_nm": 2.12, "refractive_index_at_589_nm_by_polarisation": {"across c": 2.15, "along c": 2.06}, "birefringence_at_long_wavelengths": 0.04, "birefringence_at_589_nm": 0.087, "abbe_number": 13, "onset_of_direct_absorption_at_1_per_μm_eV": 3.11, "onset_above_band_gap_eV": 0.12, "onset_of_direct_absorption_at_10_per_μm_eV": 3.34, "direct_absorption_at_589_nm_per_μm": 0, "efficiency_of_an_ideal_solar_cell_0.5_μm_thick_by_direct_absorption_percent": 3.2}, "structure": {"cell": {"a": 5.935, "c": 6.988}, "sites": [["Ba", "1a", 0, 0, 0], ["Ba", "2d", "1/3", "2/3", 0.357], ["Ca", "1b", 0, 0, 0.5], ["Ge", "2d", "1/3", "2/3", 0.8306], ["O", "6i", 0.1782, 0.8218, 0.6976]], "relaxed_in": "r²SCAN", "starting_structure": "a guess, made by putting other elements into another crystal's structure, and relaxing or resizing it with learned potentials"}, "ground_state": {"method": "r²SCAN", "program": "dft", "energy_above_hull_meV_per_atom": 0, "magnetic_order": "none"}, "notes_on_the_results": {"notes": ["Every transition is moved up by 0.52 eV, which makes the least direct gap 3.11 eV, as in HSE06. The band gap in HSE06 is 3.00 eV, and without phonons nothing is absorbed between the two.", "The transition across r²SCAN's least direct gap, at Γ, is allowed: its Kane energy 2|p|²/m is 2.26 eV, as a mean over polarisations (3.4 across c and 0.00 along c). That is summed over the 2 transitions within about 0.03 eV of the lowest.", "Some polarisation reaches 1 per μm at 3.11 eV, and at 3.81 eV all of them do, a spread of 0.70 eV. By axis, it is first reached at 3.11 eV across c and 3.81 eV along c.", "Up to 10 eV, the mean ε₂, smoothed, has peaks of 3.3 at 3.9 eV and 5.4 at 7.6 eV.", "Sunlight (AM1.5G) offers 1.9 mA/cm² above the band gap of 3.00 eV, of which a film 500 nm thick on a mirror, with no reflection at its front, absorbs 1.3 by direct transitions. With only the radiative loss of a perfect absorber with that gap, a film's efficiency would be 3.2%."]}, "run_times": {"this_property": ["HSE06 single point with band energies (12 atoms, 4×4×4 k-mesh, bands at 2 k-points): 25 s on 16 vCPUs (AMD EPYC).", "r²SCAN single point with independent-particle optics, 2 runs (12 atoms, 100 k-points): 8 s (1 k-point for the optics, 42 empty bands) and 4.4 min (63 empty bands) on 4 vCPUs (AMD EPYC).", "Together these used 25 vCPU-minutes."]}}